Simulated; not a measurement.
{"series": "Responses to fields and strains: GaN with 8 X on cation sites and 8 Ge on cation sites, in a cell of 48 formula units, stress-free", "what_changes": "the element X", "about": "These values are gathered from the members' own records, and the series may have further members that aren't given here. A pair of members is compared in the methods that have both. The methods disagree on it if two put it in opposite orders, each by more than any stated margin, and it's otherwise too close to tell if one is within that margin. Signs are counted likewise. A percentage is null where the mean size is within the margin. Agreement between methods doesn't show that they're right.", "quantities": [{"quantity": "the wurtzite phase's static permittivity along c", "methods_and_checks": ["DFT, for one domain at 0 K, from structures that the learned potential PET-MAD proposed. Each functional has its own relaxations. Against measurements, the static permittivity of stress-free cells in r²SCAN+rVV10 had errors of +0 to +1% (2 values) in GaN."], "members": [{"member": "Be", "r²SCAN+rVV10": 10.94, "r²SCAN": 11.04, "PBEsol": 11.58, "LDA": 11.11, "HSE06": 10.71}, {"member": "Mg", "r²SCAN+rVV10": 10.58, "r²SCAN": 10.67, "PBEsol": 11.34, "LDA": 10.86, "HSE06": 10.31}, {"member": "Ca", "r²SCAN+rVV10": 11.67, "r²SCAN": 11.82, "PBEsol": 12.45, "LDA": 11.92, "HSE06": 11.38}, {"member": "Sr", "note": "Its own record lists a doubt. The wurtzite phase's ions don't respond linearly to fields of ±1 MV/cm in r²SCAN+rVV10, so its linear values may hold only for much smaller ones. The wurtzite phase's ions don't respond linearly to strains of ±0.5% in r²SCAN+rVV10, so its linear values may hold only for much smaller ones.", "r²SCAN+rVV10": 16.17, "PBEsol": 15.75, "LDA": 13.83}, {"member": "Zn", "r²SCAN+rVV10": 11.1, "r²SCAN": 11.21, "PBEsol": 11.94, "LDA": 11.37, "HSE06": 10.73}], "agreement": {"margin": 0.05, "all methods": {"on_each_member's_sign": {"agree": 5, "disagree": 0}, "on_each_pair's_order": {"agree": 9, "disagree": 0, "too_close_to_tell": 1}}, "PBEsol against r²SCAN+rVV10": {"on_each_member's_sign": {"agree": 5, "disagree": 0}, "on_each_pair's_order": {"agree": 10, "disagree": 0}, "mean_difference": 0.52, "mean_absolute_difference_as_percent_of_the_mean_size": 5.7, "mean_absolute_difference_in_changes_between_members_as_percent_of_their_mean_size": 22.3}, "LDA against r²SCAN+rVV10": {"on_each_member's_sign": {"agree": 5, "disagree": 0}, "on_each_pair's_order": {"agree": 10, "disagree": 0}, "mean_difference": -0.274, "mean_absolute_difference_as_percent_of_the_mean_size": 5.5, "mean_absolute_difference_in_changes_between_members_as_percent_of_their_mean_size": 44.8}, "r²SCAN against r²SCAN+rVV10": {"on_each_member's_sign": {"agree": 4, "disagree": 0}, "on_each_pair's_order": {"agree": 6, "disagree": 0}, "mean_difference": 0.113, "mean_absolute_difference_as_percent_of_the_mean_size": 1.0, "mean_absolute_difference_in_changes_between_members_as_percent_of_their_mean_size": 5.5}, "HSE06 against r²SCAN+rVV10": {"on_each_member's_sign": {"agree": 4, "disagree": 0}, "on_each_pair's_order": {"agree": 5, "disagree": 0, "too_close_to_tell": 1}, "mean_difference": -0.29, "mean_absolute_difference_as_percent_of_the_mean_size": 2.6, "mean_absolute_difference_in_changes_between_members_as_percent_of_their_mean_size": 12.8}}}, {"quantity": "the wurtzite phase's e33, in C/m²", "methods_and_checks": ["DFT, for one domain at 0 K, from structures that the learned potential PET-MAD proposed. Each functional has its own relaxations. This quantity wasn't checked against measurements in GaN."], "members": [{"member": "Be", "r²SCAN+rVV10": 0.61, "r²SCAN": 0.53, "PBEsol": 0.61, "LDA": 0.69, "HSE06": 0.6}, {"member": "Mg", "r²SCAN+rVV10": 0.88, "r²SCAN": 0.81, "PBEsol": 0.85, "LDA": 0.92, "HSE06": 0.85}, {"member": "Ca", "r²SCAN+rVV10": 0.86, "r²SCAN": 0.77, "PBEsol": 0.84, "LDA": 0.94, "HSE06": 0.77}, {"member": "Sr", "note": "Its own record lists a doubt. The wurtzite phase's ions don't respond linearly to fields of ±1 MV/cm in r²SCAN+rVV10, so its linear values may hold only for much smaller ones. The wurtzite phase's ions don't respond linearly to strains of ±0.5% in r²SCAN+rVV10, so its linear values may hold only for much smaller ones.", "r²SCAN+rVV10": -0.79, "PBEsol": -0.19, "LDA": 0.37}, {"member": "Zn", "r²SCAN+rVV10": 0.72, "r²SCAN": 0.64, "PBEsol": 0.68, "LDA": 0.75, "HSE06": 0.68}], "agreement": {"margin": 0.015, "all methods": {"on_each_member's_sign": {"agree": 4, "disagree": 1}, "on_each_pair's_order": {"agree": 9, "disagree": 1}}, "PBEsol against r²SCAN+rVV10": {"on_each_member's_sign": {"agree": 5, "disagree": 0}, "on_each_pair's_order": {"agree": 9, "disagree": 0, "too_close_to_tell": 1}, "mean_difference": 0.102, "mean_absolute_difference_as_percent_of_the_mean_size": 17.9, "mean_absolute_difference_in_changes_between_members_as_percent_of_their_mean_size": 36.5}, "LDA against r²SCAN+rVV10": {"on_each_member's_sign": {"agree": 4, "disagree": 1}, "on_each_pair's_order": {"agree": 9, "disagree": 1}, "mean_difference": 0.278, "mean_absolute_difference_as_percent_of_the_mean_size": 36.0, "mean_absolute_difference_in_changes_between_members_as_percent_of_their_mean_size": 64.1}, "r²SCAN against r²SCAN+rVV10": {"on_each_member's_sign": {"agree": 4, "disagree": 0}, "on_each_pair's_order": {"agree": 6, "disagree": 0}, "mean_difference": -0.08, "mean_absolute_difference_as_percent_of_the_mean_size": 10.4, "mean_absolute_difference_in_changes_between_members_as_percent_of_their_mean_size": 6.3}, "HSE06 against r²SCAN+rVV10": {"on_each_member's_sign": {"agree": 4, "disagree": 0}, "on_each_pair's_order": {"agree": 6, "disagree": 0}, "mean_difference": -0.0425, "mean_absolute_difference_as_percent_of_the_mean_size": 5.5, "mean_absolute_difference_in_changes_between_members_as_percent_of_their_mean_size": 26.3}}}, {"quantity": "the wurtzite phase's d33 with its plane clamped, in pm/V", "methods_and_checks": ["DFT, for one domain at 0 K, from structures that the learned potential PET-MAD proposed. Each functional has its own relaxations. This quantity wasn't checked against measurements in GaN."], "members": [{"member": "Be", "r²SCAN+rVV10": 1.51, "r²SCAN": 1.34, "PBEsol": 1.59, "LDA": 1.67, "HSE06": 1.49}, {"member": "Mg", "r²SCAN+rVV10": 2.52, "r²SCAN": 2.35, "PBEsol": 2.59, "LDA": 2.62, "HSE06": 2.44}, {"member": "Ca", "r²SCAN+rVV10": 3.05, "r²SCAN": 2.78, "PBEsol": 3.17, "LDA": 3.31, "HSE06": 2.74}, {"member": "Sr", "note": "Its own record lists a doubt. The wurtzite phase's ions don't respond linearly to fields of ±1 MV/cm in r²SCAN+rVV10, so its linear values may hold only for much smaller ones. The wurtzite phase's ions don't respond linearly to strains of ±0.5% in r²SCAN+rVV10, so its linear values may hold only for much smaller ones.", "r²SCAN+rVV10": -3.69, "PBEsol": -0.82, "LDA": 1.39}, {"member": "Zn", "r²SCAN+rVV10": 1.88, "r²SCAN": 1.71, "PBEsol": 1.88, "LDA": 1.93, "HSE06": 1.8}], "agreement": {"margin": 0.05, "all methods": {"on_each_member's_sign": {"agree": 4, "disagree": 1}, "on_each_pair's_order": {"agree": 10, "disagree": 0}}, "PBEsol against r²SCAN+rVV10": {"on_each_member's_sign": {"agree": 5, "disagree": 0}, "on_each_pair's_order": {"agree": 10, "disagree": 0}, "mean_difference": 0.628, "mean_absolute_difference_as_percent_of_the_mean_size": 24.8, "mean_absolute_difference_in_changes_between_members_as_percent_of_their_mean_size": 40.0}, "LDA against r²SCAN+rVV10": {"on_each_member's_sign": {"agree": 4, "disagree": 1}, "on_each_pair's_order": {"agree": 10, "disagree": 0}, "mean_difference": 1.13, "mean_absolute_difference_as_percent_of_the_mean_size": 44.7, "mean_absolute_difference_in_changes_between_members_as_percent_of_their_mean_size": 70.5}, "r²SCAN against r²SCAN+rVV10": {"on_each_member's_sign": {"agree": 4, "disagree": 0}, "on_each_pair's_order": {"agree": 6, "disagree": 0}, "mean_difference": -0.195, "mean_absolute_difference_as_percent_of_the_mean_size": 8.7, "mean_absolute_difference_in_changes_between_members_as_percent_of_their_mean_size": 5.7}, "HSE06 against r²SCAN+rVV10": {"on_each_member's_sign": {"agree": 4, "disagree": 0}, "on_each_pair's_order": {"agree": 6, "disagree": 0}, "mean_difference": -0.122, "mean_absolute_difference_as_percent_of_the_mean_size": 5.5, "mean_absolute_difference_in_changes_between_members_as_percent_of_their_mean_size": 16.5}}}, {"quantity": "the wurtzite phase's thickness coupling kt², in %", "methods_and_checks": ["DFT, for one domain at 0 K, from structures that the learned potential PET-MAD proposed. Each functional has its own relaxations. This quantity wasn't checked against measurements in GaN."], "members": [{"member": "Be", "r²SCAN+rVV10": 0.9, "r²SCAN": 0.7, "PBEsol": 0.9, "LDA": 1.2, "HSE06": 0.9}, {"member": "Mg", "r²SCAN+rVV10": 2.3, "r²SCAN": 2.0, "PBEsol": 2.1, "LDA": 2.5, "HSE06": 2.2}, {"member": "Ca", "r²SCAN+rVV10": 2.5, "r²SCAN": 2.0, "PBEsol": 2.4, "LDA": 2.8, "HSE06": 2.1}, {"member": "Sr", "note": "Its own record lists a doubt. The wurtzite phase's ions don't respond linearly to fields of ±1 MV/cm in r²SCAN+rVV10, so its linear values may hold only for much smaller ones. The wurtzite phase's ions don't respond linearly to strains of ±0.5% in r²SCAN+rVV10, so its linear values may hold only for much smaller ones.", "r²SCAN+rVV10": 2.0, "PBEsol": 0.1, "LDA": 0.4}, {"member": "Zn", "r²SCAN+rVV10": 1.3, "r²SCAN": 1.1, "PBEsol": 1.2, "LDA": 1.4, "HSE06": 1.3}], "agreement": {"margin": 0.15, "all methods": {"on_each_member's_sign": {"agree": 4, "disagree": 0, "too_close_to_tell": 1}, "on_each_pair's_order": {"agree": 7, "disagree": 2, "too_close_to_tell": 1}}, "PBEsol against r²SCAN+rVV10": {"on_each_member's_sign": {"agree": 4, "disagree": 0, "too_close_to_tell": 1}, "on_each_pair's_order": {"agree": 8, "disagree": 2}, "mean_difference": -0.46, "mean_absolute_difference_as_percent_of_the_mean_size": 25.6, "mean_absolute_difference_in_changes_between_members_as_percent_of_their_mean_size": 92.9}, "LDA against r²SCAN+rVV10": {"on_each_member's_sign": {"agree": 5, "disagree": 0}, "on_each_pair's_order": {"agree": 8, "disagree": 2}, "mean_difference": -0.14, "mean_absolute_difference_as_percent_of_the_mean_size": 27.8, "mean_absolute_difference_in_changes_between_members_as_percent_of_their_mean_size": 95.2}, "r²SCAN against r²SCAN+rVV10": {"on_each_member's_sign": {"agree": 4, "disagree": 0}, "on_each_pair's_order": {"agree": 5, "disagree": 0, "too_close_to_tell": 1}, "mean_difference": -0.3, "mean_absolute_difference_as_percent_of_the_mean_size": 17.1, "mean_absolute_difference_in_changes_between_members_as_percent_of_their_mean_size": 17.2}, "HSE06 against r²SCAN+rVV10": {"on_each_member's_sign": {"agree": 4, "disagree": 0}, "on_each_pair's_order": {"agree": 5, "disagree": 0, "too_close_to_tell": 1}, "mean_difference": -0.125, "mean_absolute_difference_as_percent_of_the_mean_size": 7.1, "mean_absolute_difference_in_changes_between_members_as_percent_of_their_mean_size": 22.4}}}, {"quantity": "the wurtzite phase's C33, in GPa", "methods_and_checks": ["DFT, for one domain at 0 K, from structures that the learned potential PET-MAD proposed. Each functional has its own relaxations. Against measurements, the stiffness of stress-free cells in r²SCAN+rVV10 had errors of −2 to +5% (5 values) in GaN."], "members": [{"member": "Be", "r²SCAN+rVV10": 404.0, "r²SCAN": 398.0, "PBEsol": 383.0, "LDA": 409.0, "HSE06": 400.0}, {"member": "Mg", "r²SCAN+rVV10": 350.0, "r²SCAN": 346.0, "PBEsol": 329.0, "LDA": 352.0, "HSE06": 349.0}, {"member": "Ca", "r²SCAN+rVV10": 281.0, "r²SCAN": 277.0, "PBEsol": 265.0, "LDA": 283.0, "HSE06": 282.0}, {"member": "Sr", "note": "Its own record lists a doubt. The wurtzite phase's ions don't respond linearly to fields of ±1 MV/cm in r²SCAN+rVV10, so its linear values may hold only for much smaller ones. The wurtzite phase's ions don't respond linearly to strains of ±0.5% in r²SCAN+rVV10, so its linear values may hold only for much smaller ones.", "r²SCAN+rVV10": 214.0, "PBEsol": 225.0, "LDA": 262.0}, {"member": "Zn", "r²SCAN+rVV10": 381.0, "r²SCAN": 376.0, "PBEsol": 361.0, "LDA": 388.0, "HSE06": 377.0}], "agreement": {"margin": 1.5, "all methods": {"on_each_member's_sign": {"agree": 5, "disagree": 0}, "on_each_pair's_order": {"agree": 10, "disagree": 0}}, "PBEsol against r²SCAN+rVV10": {"on_each_member's_sign": {"agree": 5, "disagree": 0}, "on_each_pair's_order": {"agree": 10, "disagree": 0}, "mean_difference": -13.4, "mean_absolute_difference_as_percent_of_the_mean_size": 5.5, "mean_absolute_difference_in_changes_between_members_as_percent_of_their_mean_size": 14.4}, "LDA against r²SCAN+rVV10": {"on_each_member's_sign": {"agree": 5, "disagree": 0}, "on_each_pair's_order": {"agree": 10, "disagree": 0}, "mean_difference": 12.8, "mean_absolute_difference_as_percent_of_the_mean_size": 3.9, "mean_absolute_difference_in_changes_between_members_as_percent_of_their_mean_size": 20.2}, "r²SCAN against r²SCAN+rVV10": {"on_each_member's_sign": {"agree": 4, "disagree": 0}, "on_each_pair's_order": {"agree": 6, "disagree": 0}, "mean_difference": -4.75, "mean_absolute_difference_as_percent_of_the_mean_size": 1.3, "mean_absolute_difference_in_changes_between_members_as_percent_of_their_mean_size": 1.8}, "HSE06 against r²SCAN+rVV10": {"on_each_member's_sign": {"agree": 4, "disagree": 0}, "on_each_pair's_order": {"agree": 6, "disagree": 0}, "mean_difference": -2.0, "mean_absolute_difference_as_percent_of_the_mean_size": 0.7, "mean_absolute_difference_in_changes_between_members_as_percent_of_their_mean_size": 4.5}}}]}